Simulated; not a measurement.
{"formula": "PrY3S6", "space_group": "P2_1/m", "property": "band gap", "method": {"name": "HSE06, without phonons or spin–orbit coupling", "program": "our DFT code", "known_error": "In our tests on six semiconductors with 4f electrons in the core, HSE06's gap was narrower than the measured one, mostly an edge of absorption, by 0.35 eV on average and by up to 0.6."}, "notes": ["Real 4f levels can lie within the gap, and absorb light below it.", "The remaining notes are on the crystal's structure and ground state.", "Pr is calculated as trivalent, with its 4f electrons held in the core, so their moment and levels are left out. Its PAW file is pslibrary's, regenerated with an added f projector that was set by agreement with VASP."], "values": {"band_gap_eV": 1.85, "gap_type": "direct", "valence_top_at": "Γ", "conduction_bottom_at": "Γ", "least_direct_gap_eV": 1.85}, "structure": {"cell": {"a": 11.1, "b": 4.003, "c": 11.376, "beta": 108.72}, "sites": [["Pr", "2e", 0.0493, 0.25, 0.1947], ["Y", "2e", 0.1616, 0.25, 0.5867], ["Y", "2e", 0.441, 0.25, 0.3325], ["Y", "2e", 0.6803, 0.25, 0.0023], ["S", "2e", 0.118, 0.25, 0.963], ["S", "2e", 0.3951, 0.25, 0.5587], ["S", "2e", 0.4774, 0.25, 0.1114], ["S", "2e", 0.7348, 0.25, 0.7722], ["S", "2e", 0.8037, 0.25, 0.2515], ["S", "2e", 0.9181, 0.25, 0.5937]], "relaxed_in": "r²SCAN", "starting_structure": "a calculated one from the Materials Project"}, "ground_state": {"method": "r²SCAN", "program": "our DFT code", "energy_above_hull_meV_per_atom": 0, "band_gap_eV": 1.37, "magnetic_order_without_4f_moments": "none"}, "run_times": {"this_property": ["Our DFT code, HSE06 single point (20 atoms, 36 k-points): 15 min on 32 vCPUs (Intel Xeon)."]}}